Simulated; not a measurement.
{"material": "amorphous SiO₂/largely crystalline HfO₂ with an oxide layer of 75% Al and 25% Gd", "family": "dipole layers between amorphous silica and largely crystalline hafnia", "design": {"dopant": "Al", "codopant": "Gd", "share": 25}, "added_cations_1e14_per_cm2": {"Al": 5.44, "Gd": 1.81}, "method": "Learned potentials made this structure. NEP89 quenched the two films, and PET-MAD relaxed them, and then, with every mass set to 25 u, melted the middle of the stack at 5000 K, held it at 3200 K for 4.5 ps, cooled it to 1400 K in 9 ps and then to 100 K, and relaxed it. r²SCAN in VASP at 420 eV (PAW, Γ point, dipole correction) then relaxed it for up to 12 steps, towards 0.12 eV/Å. Atoms tagged 0 stayed where the potentials put them, and those tagged 2 moved as one body. A threshold shift is the vacuum step of a blank, which is the same stack with a layer of HfO₂, less this stack's. The learned potential is poor for open 4f shells, so it melted Y in place of Gd, and only the DFT relaxation tells the two apart. There Gd is trivalent, with its 4f electrons held in the core, so their levels are left out of the gap. Our DFT code has no PAW file of Eu, Gd or Yb with 4f in the core, so VASP calculated these cells. The undoped ones are our DFT code's.", "check_against_measurements": "This method missed its check: for six elements, differences between mean shifts were 0.32 V off, where 0.25 was allowed and predicting no change gives 0.44. That supports a large change's direction, and not its size. The other quantities are unchecked. Measured with Al alone, in other stacks: +40 mV for each 10¹⁴/cm² (Suarez-Segovia et al., IEEE Electron Device Letters), and +0.12 V for 0.56 nm of its oxide (Zheng et al., IEEE Transactions on Electron Devices, 2022). Measured with Gd alone, in other stacks: about −0.35 V from a cap of unknown dose, though +0.11 V without the gate's silicon overlayer (Caraveo-Frescas et al., Applied Physics Letters, 2012).", "limits": "There is no silicon channel, gate metal or fixed charge, and the layer was put at the interface by hand. The potentials have no explicit long-range electrostatics. PET-MAD's energies favour large dipoles more than r²SCAN's do, so it probably exaggerates differences between layers. The slab's free faces can set its gap. The melt's height is fixed by an assumed volume for each oxide, which the added thickness mostly repeats.", "note": "This is one small glass. Its step scatters from glass to glass by 0.6 to 1.2 V, depending on the layer, so only the mean of many is a prediction. A state's shares are of its weight inside VASP's PAW spheres, and another division would give other shares.", "zero_of_the_shifts": "The blank only adds HfO₂ to HfO₂, which should shift nothing, yet its vacuum step lies 0.26 ± 0.05 V from that of the stack with no layer, for an unknown cause. So the zero of these shifts is unsure by about that much, and those from the blank were mostly more negative than the measured ones. This layer's mean shift is negative from the blank and positive from the stack with no layer, so the calculation doesn't show which way it moves a threshold.", "threshold_shift_of_all_cells_V": {"mean": -0.094, "standard_error": 0.076, "cells": 127, "mean_from_the_stack_with_no_layer": 0.171}, "r2SCAN": {"vacuum_step_hafnia_less_silica_eV": -0.041, "slab_gap_eV": 4.093, "highest_filled_state_shares": {"O": 0.95, "Si": 0.0, "Hf": 0.05, "Gd": 0.0, "Al": 0.0}, "lowest_empty_state_shares": {"O": 0.37, "Si": 0.16, "Hf": 0.12, "Gd": 0.33, "Al": 0.02}, "threshold_shift_V": -1.586, "largest_force_left_eV_per_angstrom": 0.059, "dopants": {"Al": {"effective_coordination_number": 4.19, "oxygen_bond_angstrom": 1.803, "share_of_its_oxygens_on_Si": 0.27, "share_of_its_oxygens_on_Hf": 0.68}, "Gd": {"effective_coordination_number": 5.01, "oxygen_bond_angstrom": 2.29, "share_of_its_oxygens_on_Si": 0.44, "share_of_its_oxygens_on_Hf": 0.67}}, "Si_O_Si_bridges": 42, "oxygens_on_one_Si": 12, "O_O_bonds": 0}, "structure_from_the_learned_potentials": {"cell_angstrom": [10.5, 10.5, 29.0], "elements": "O O O Si O Si Si Si O O O O O O Si O Si Si O O O O O O Si O Si O O Si Si Si O Si O O O Si Si O O O O O O O O Si O O O Si O Si O O O O O O Si O Si O Si O Si O Si O Si O O O O O O O Hf O O O O O O Hf Hf Hf O Hf O Hf O O Hf O O O O O O O O O O Hf O O Hf O O O O Hf O Hf Hf O O O O Hf O Hf O O Hf O O O Hf Hf O O Hf Hf Hf Hf O Hf Hf O O Hf Gd O Al O O Al Al O O Al O Gd O Al O O O O O Al", "tags": "10100011111111100111100011000101010111110011101110101110000000100111000011211211212212221111122212121121122211221111222221211221111121222221222111111111111111111111", "positions_angstrom": [[6.074, 8.626, 12.635], [4.009, 0.845, 5.929], [0.901, 2.015, 12.921], [4.506, 9.771, 6.044], [3.148, 3.468, 6.396], [2.521, 4.906, 6.992], [2.832, 4.912, 9.853], [8.997, 2.975, 9.442], [3.836, 8.363, 14.046], [9.594, 6.186, 11.317], [6.519, 3.968, 12.439], [5.59, 3.729, 19.922], [3.452, 6.2, 10.646], [7.654, 4.935, 14.956], [6.098, 10.023, 11.757], [4.399, 2.02, 8.289], [7.486, 9.611, 6.235], [3.97, 2.08, 9.867], [4.664, 0.168, 12.257], [3.123, 0.773, 10.317], [7.095, 6.91, 11.222], [7.993, 0.663, 6.094], [10.472, 0.589, 6.478], [8.596, 8.468, 5.821], [5.372, 7.822, 13.795], [7.974, 6.394, 9.115], [9.773, 7.464, 6.377], [3.448, 8.718, 5.332], [9.188, 4.302, 8.506], [3.251, 10.257, 11.59], [3.411, 1.947, 6.991], [8.547, 7.064, 10.498], [0.634, 7.739, 5.487], [0.532, 5.587, 11.562], [2.069, 1.305, 7.65], [3.46, 8.693, 11.11], [1.582, 6.749, 12.209], [9.584, 4.444, 19.019], [2.472, 7.472, 10.928], [7.615, 3.117, 10.185], [2.666, 6.396, 6.284], [0.243, 10.16, 8.874], [9.255, 8.502, 10.28], [3.077, 3.39, 10.251], [0.295, 4.445, 12.667], [9.349, 5.873, 6.304], [5.994, 9.737, 10.104], [10.239, 2.906, 12.343], [1.318, 7.898, 9.897], [8.902, 1.745, 8.372], [5.297, 2.33, 10.729], [9.834, 4.478, 7.018], [5.76, 4.892, 10.032], [6.288, 3.588, 10.918], [1.234, 5.108, 10.19], [1.863, 9.152, 7.173], [10.144, 7.732, 7.954], [6.03, 9.548, 5.462], [9.42, 3.087, 6.212], [0.948, 4.583, 7.166], [9.185, 1.55, 6.772], [3.348, 5.159, 8.35], [6.467, 6.322, 9.803], [7.209, 9.273, 7.798], [2.166, 7.961, 6.058], [7.348, 0.379, 12.293], [0.004, 8.611, 9.25], [8.864, 2.604, 13.228], [1.078, 0.036, 7.534], [4.611, 9.432, 7.641], [5.838, 8.989, 8.596], [5.655, 7.423, 8.984], [4.943, 4.068, 16.065], [3.994, 6.576, 16.262], [1.665, 4.294, 23.615], [9.872, 0.073, 14.298], [0.405, 4.703, 19.902], [4.104, 0.785, 23.665], [10.086, 0.952, 18.381], [3.088, 0.597, 19.099], [1.7, 2.547, 21.658], [0.524, 0.465, 20.022], [1.664, 0.794, 23.612], [6.917, 7.788, 23.616], [5.778, 0.86, 20.018], [5.542, 4.288, 22.142], [0.293, 4.29, 22.14], [8.21, 6.037, 23.24], [0.876, 1.713, 17.064], [7.382, 2.603, 19.619], [9.231, 7.892, 15.947], [3.043, 4.862, 17.11], [1.948, 10.127, 12.492], [4.107, 4.287, 23.666], [5.541, 0.786, 22.143], [9.354, 0.79, 23.668], [8.261, 8.028, 19.329], [1.702, 9.538, 21.658], [1.831, 4.892, 15.421], [9.357, 4.289, 23.665], [3.695, 5.951, 18.764], [5.723, 7.756, 19.946], [9.673, 2.541, 21.85], [9.195, 5.488, 17.858], [9.337, 2.877, 18.61], [8.208, 9.536, 23.241], [9.678, 9.542, 21.852], [4.425, 2.536, 21.852], [7.064, 9.636, 19.602], [6.353, 6.462, 17.624], [6.952, 6.039, 21.656], [9.676, 6.039, 21.846], [1.355, 5.942, 17.717], [2.571, 0.679, 17.195], [6.867, 2.231, 14.802], [1.844, 6.442, 19.594], [8.207, 2.538, 23.242], [4.426, 9.536, 21.85], [6.953, 9.533, 21.659], [6.916, 4.291, 23.612], [1.666, 7.787, 23.609], [7.478, 8.968, 16.353], [1.703, 6.035, 21.653], [0.013, 9.445, 15.98], [1.871, 10.416, 15.169], [4.427, 6.036, 21.849], [0.291, 0.792, 22.142], [3.556, 9.236, 16.86], [8.999, 10.229, 17.114], [8.193, 4.551, 19.929], [4.454, 7.799, 18.097], [4.499, 2.174, 18.951], [9.358, 7.787, 23.662], [8.289, 0.721, 19.524], [0.294, 7.788, 22.137], [5.545, 7.786, 22.142], [2.958, 6.036, 23.238], [2.956, 2.538, 23.241], [4.106, 7.786, 23.666], [7.259, 6.397, 19.439], [2.958, 9.535, 23.24], [6.95, 2.537, 21.659], [6.914, 0.787, 23.612], [6.011, 5.745, 15.727], [2.842, 6.242, 14.17], [6.427, 2.447, 17.856], [2.822, 8.899, 15.342], [1.387, 7.815, 15.297], [0.61, 7.937, 20.044], [0.998, 0.483, 13.648], [5.76, 2.434, 16.197], [6.12, 9.271, 17.836], [6.274, 7.784, 15.171], [7.459, 3.6, 13.832], [2.946, 8.272, 19.348], [10.421, 5.996, 16.138], [10.039, 2.803, 10.711], [1.663, 9.534, 19.732], [3.019, 3.27, 18.248], [4.38, 1.497, 16.805], [1.009, 9.732, 17.793], [7.276, 10.216, 14.998], [5.069, 6.2, 13.763], [8.03, 0.833, 13.879]]}, "structure_after_r2SCAN": {"cell_angstrom": [10.5, 10.5, 29.0], "elements": "O O O Si O Si Si Si O O O O O O Si O Si Si O O O O O O Si O Si O O Si Si Si O Si O O O Si Si O O O O O O O O Si O O O Si O Si O O O O O O Si O Si O Si O Si O Si O Si O O O O O O O Hf O O O O O O Hf Hf Hf O Hf O Hf O O Hf O O O O O O O O O O Hf O O Hf O O O O Hf O Hf Hf O O O O Hf O Hf O O Hf O O O Hf Hf O O Hf Hf Hf Hf O Hf Hf O O Hf Gd O Al O O Al Al O O Al O Gd O Al O O O O O Al", "tags": "10100011111111100111100011000101010111110011101110101110000000100111000011211211212212221111122212121121122211221111222221211221111121222221222111111111111111111111", "positions_angstrom": [[6.119, 8.649, 12.529], [4.009, 0.845, 5.929], [0.994, 1.959, 12.812], [4.506, 9.771, 6.044], [3.148, 3.468, 6.396], [2.521, 4.906, 6.992], [2.813, 4.892, 9.839], [8.997, 2.972, 9.435], [3.854, 8.256, 13.839], [9.546, 6.079, 11.296], [6.583, 3.956, 12.416], [5.591, 3.665, 19.69], [3.428, 6.142, 10.696], [7.766, 4.926, 14.872], [6.097, 10.064, 11.706], [4.399, 2.02, 8.289], [7.486, 9.611, 6.235], [3.963, 2.073, 9.86], [4.633, 0.151, 12.213], [3.138, 0.741, 10.247], [7.099, 6.886, 11.209], [7.993, 0.663, 6.094], [10.472, 0.589, 6.478], [8.596, 8.468, 5.821], [5.412, 7.766, 13.633], [7.964, 6.389, 9.089], [9.773, 7.464, 6.377], [3.448, 8.718, 5.332], [9.188, 4.302, 8.506], [3.254, 10.202, 11.499], [3.411, 1.947, 6.991], [8.55, 7.026, 10.485], [0.634, 7.739, 5.487], [0.527, 5.582, 11.497], [2.069, 1.305, 7.65], [3.517, 8.654, 10.996], [1.517, 6.793, 12.119], [9.579, 4.371, 18.805], [2.473, 7.47, 10.88], [7.6, 3.094, 10.145], [2.666, 6.396, 6.284], [0.243, 10.16, 8.874], [9.302, 8.449, 10.308], [3.027, 3.363, 10.223], [0.411, 4.421, 12.6], [9.349, 5.873, 6.304], [5.981, 9.778, 10.057], [10.332, 2.884, 12.286], [1.368, 7.893, 9.801], [8.902, 1.745, 8.372], [5.262, 2.354, 10.75], [9.834, 4.478, 7.018], [5.759, 4.882, 10.025], [6.299, 3.579, 10.911], [1.21, 5.123, 10.107], [1.863, 9.152, 7.173], [10.144, 7.732, 7.954], [6.03, 9.548, 5.462], [9.42, 3.087, 6.212], [0.948, 4.583, 7.166], [9.185, 1.55, 6.772], [3.348, 5.159, 8.35], [6.461, 6.311, 9.792], [7.209, 9.273, 7.798], [2.166, 7.961, 6.058], [7.341, 0.453, 12.188], [0.021, 8.606, 9.245], [8.966, 2.609, 13.163], [1.078, 0.036, 7.534], [4.611, 9.432, 7.641], [5.838, 8.989, 8.596], [5.655, 7.423, 8.984], [4.984, 4.017, 15.832], [4.019, 6.489, 16.023], [1.676, 4.228, 23.354], [9.865, 0.025, 14.123], [0.409, 4.614, 19.676], [4.115, 0.719, 23.404], [10.081, 0.89, 18.141], [3.094, 0.535, 18.851], [1.711, 2.482, 21.398], [0.521, 0.396, 19.765], [1.675, 0.728, 23.351], [6.927, 7.723, 23.355], [5.781, 0.794, 19.776], [5.552, 4.222, 21.881], [0.304, 4.225, 21.879], [8.22, 5.972, 22.979], [0.874, 1.538, 16.779], [7.378, 2.536, 19.383], [9.239, 7.833, 15.722], [3.063, 4.798, 16.908], [1.888, 10.022, 12.298], [4.117, 4.221, 23.405], [5.552, 0.721, 21.882], [9.365, 0.724, 23.407], [8.264, 7.996, 19.064], [1.713, 9.473, 21.397], [1.883, 4.746, 15.231], [9.368, 4.223, 23.404], [3.702, 5.906, 18.532], [5.752, 7.694, 19.706], [9.684, 2.476, 21.589], [9.172, 5.476, 17.699], [9.342, 2.814, 18.343], [8.219, 9.471, 22.98], [9.689, 9.476, 21.591], [4.436, 2.471, 21.591], [7.062, 9.586, 19.365], [6.362, 6.395, 17.426], [6.962, 5.974, 21.396], [9.687, 5.974, 21.586], [1.356, 5.82, 17.498], [2.608, 0.556, 16.954], [6.959, 2.191, 14.686], [1.855, 6.372, 19.356], [8.218, 2.473, 22.982], [4.437, 9.47, 21.589], [6.963, 9.468, 21.398], [6.927, 4.225, 23.352], [1.677, 7.722, 23.348], [7.509, 8.914, 16.164], [1.713, 5.97, 21.392], [0.043, 9.347, 15.797], [1.883, 10.264, 14.951], [4.437, 5.971, 21.589], [0.301, 0.727, 21.881], [3.576, 9.135, 16.64], [9.026, 10.152, 16.878], [8.19, 4.46, 19.713], [4.477, 7.734, 17.902], [4.487, 2.12, 18.752], [9.369, 7.721, 23.401], [8.28, 0.665, 19.249], [0.304, 7.722, 21.876], [5.555, 7.72, 21.882], [2.968, 5.97, 22.977], [2.967, 2.473, 22.98], [4.117, 7.72, 23.405], [7.312, 6.34, 19.211], [2.968, 9.47, 22.979], [6.961, 2.472, 21.399], [6.924, 0.722, 23.352], [6.049, 5.693, 15.551], [2.923, 6.047, 13.944], [6.384, 2.37, 17.65], [2.826, 8.736, 15.146], [1.392, 7.679, 15.105], [0.619, 7.855, 19.79], [0.996, 0.397, 13.494], [5.751, 2.372, 15.998], [6.131, 9.209, 17.611], [6.294, 7.721, 15.016], [7.567, 3.575, 13.772], [2.957, 8.203, 19.118], [10.389, 5.884, 15.894], [10.071, 2.804, 10.662], [1.651, 9.452, 19.48], [3.033, 3.222, 18.044], [4.345, 1.447, 16.532], [1.027, 9.611, 17.579], [7.244, 10.163, 14.823], [5.172, 6.135, 13.562], [8.062, 0.8, 13.787]]}, "run_times": ["melt and quench of 2 cells with the learned potential PET-MAD, 64 runs (164 atoms): 2,095 to 5,584 s each on 4 vCPUs (AMD EPYC, Intel Xeon).", "r²SCAN relaxation in VASP, 128 runs (164 atoms): 663 to 18,390 s each on 16 vCPUs (AMD EPYC, Intel Xeon).", "HSE06 single point in VASP, 4 runs (164 atoms): 1,049 to 1,639 s each on 16 vCPUs (AMD EPYC, Intel Xeon)."]}